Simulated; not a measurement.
{"series": "Loss of an alkene from OiPr in M(OiPr), in the gas", "what_changes": "the central atom, M", "about": "These values are gathered from the members' own records, and the series may have further members that aren't given here. A pair of members is compared in the methods that have both. The methods disagree on it if two put it in opposite orders, each by more than any stated margin, and it's otherwise too close to tell if one is within that margin. Signs are counted likewise. A percentage is null where the mean size is within the margin. Agreement between methods doesn't show that they're right.", "quantities": [{"quantity": "the reaction's enthalpy at 298 K, in kJ/mol", "methods_and_checks": ["Single points, in Gaussian bases, on PBE0-D3(BJ) structures, with shared vibrational and spin–orbit terms. CCSD(T) is in a triple-zeta basis, with MP2's correction to quadruple zeta. A member may never have been made. The check that follows covers only the members that are marked as within it. On 16 measured enthalpies of reductive elimination (of H2, CH4, SiH4 or a halogen, mostly from groups 13 and 14), ωB97M-V is off by a mean of 11 kJ/mol (3.7%), and passes the marks that were set beforehand."], "members": [{"member": "Li(OiPr)", "ωB97M-V": 62.7, "PBE0-D3(BJ)": 73.9, "r²SCAN-D4": 69.7, "ωB97M(2)": 64.5, "CCSD(T)": 59.8}, {"member": "Cu(OiPr)", "note": "CCSD(T) is unsure for Cu(OH), whose T1 diagnostic is 0.041.", "ωB97M-V": 57.7, "PBE0-D3(BJ)": 69.8, "r²SCAN-D4": 69.2, "ωB97M(2)": 61.8, "CCSD(T)": 64.3}, {"member": "Ga(OiPr)", "ωB97M-V": 55.6, "PBE0-D3(BJ)": 67.1, "r²SCAN-D4": 63.6, "ωB97M(2)": 58.8, "CCSD(T)": 54.1}, {"member": "In(OiPr)", "ωB97M-V": 56.1, "PBE0-D3(BJ)": 67.8, "r²SCAN-D4": 63.8, "ωB97M(2)": 59.5, "CCSD(T)": 55.3}], "agreement": {"margin": 4.0, "all methods": {"on_each_member's_sign": {"agree": 4, "disagree": 0}, "on_each_pair's_order": {"agree": 2, "disagree": 1, "too_close_to_tell": 3}}, "PBE0-D3(BJ) against ωB97M-V": {"on_each_member's_sign": {"agree": 4, "disagree": 0}, "on_each_pair's_order": {"agree": 3, "disagree": 0, "too_close_to_tell": 3}, "mean_difference": 11.6, "mean_absolute_difference_as_percent_of_the_mean_size": 20.0, "mean_absolute_difference_in_changes_between_members_as_percent_of_their_mean_size": null}, "r²SCAN-D4 against ωB97M-V": {"on_each_member's_sign": {"agree": 4, "disagree": 0}, "on_each_pair's_order": {"agree": 2, "disagree": 0, "too_close_to_tell": 4}, "mean_difference": 8.55, "mean_absolute_difference_as_percent_of_the_mean_size": 14.7, "mean_absolute_difference_in_changes_between_members_as_percent_of_their_mean_size": null}, "ωB97M(2) against ωB97M-V": {"on_each_member's_sign": {"agree": 4, "disagree": 0}, "on_each_pair's_order": {"agree": 2, "disagree": 0, "too_close_to_tell": 4}, "mean_difference": 3.12, "mean_absolute_difference_as_percent_of_the_mean_size": 5.4, "mean_absolute_difference_in_changes_between_members_as_percent_of_their_mean_size": null}, "CCSD(T) against ωB97M-V": {"on_each_member's_sign": {"agree": 4, "disagree": 0}, "on_each_pair's_order": {"agree": 2, "disagree": 1, "too_close_to_tell": 3}, "mean_difference": 0.35, "mean_absolute_difference_as_percent_of_the_mean_size": 5.1, "mean_absolute_difference_in_changes_between_members_as_percent_of_their_mean_size": null}}}, {"quantity": "the saddle point's enthalpy over the separate reactants at 298 K, in kJ/mol", "methods_and_checks": ["Single points, in Gaussian bases, on PBE0-D3(BJ) structures, with shared vibrational and spin–orbit terms. CCSD(T) is in a triple-zeta basis, with MP2's correction to quadruple zeta. A member may never have been made. The check that follows covers only the members that are marked as within it. A check on 9 measured activation energies (of β-hydride elimination from alkyls of B, Al and Ga, and of the decay of SiH4, Si2H6 and GeH4) missed its marks, as only 5 gave a saddle in PBE0. With ωB97M-V added for such saddles, 9 of the same cases give one, and ωB97M-V is off by a mean of 10 kJ/mol (6.3%), and most on Si2H6, whose saddle lies under its products. Its changes between like molecules are 83% off, and too few are clear for a verdict."], "members": [{"member": "Li(OiPr)", "ωB97M-V": 241.6, "PBE0-D3(BJ)": 235.0, "r²SCAN-D4": 234.0, "ωB97M(2)": 245.1, "CCSD(T)": 243.5}, {"member": "Cu(OiPr)", "note": "PBE0-D3(BJ) gave no saddle here that could be followed down to both sides, so for this barrier the structures and vibrations of the saddle and the reactants are ωB97M-V's. CCSD(T) is unsure for Cu(OH), whose T1 diagnostic is 0.041.", "ωB97M-V": 233.9, "PBE0-D3(BJ)": 211.5, "r²SCAN-D4": 199.3, "ωB97M(2)": 234.7, "CCSD(T)": 228.4}, {"member": "Ga(OiPr)", "ωB97M-V": 262.2, "PBE0-D3(BJ)": 256.6, "r²SCAN-D4": 242.2, "ωB97M(2)": 260.8, "CCSD(T)": 265.4}, {"member": "In(OiPr)", "ωB97M-V": 257.2, "PBE0-D3(BJ)": 251.0, "r²SCAN-D4": 246.5, "ωB97M(2)": 260.4, "CCSD(T)": 258.5}], "agreement": {"margin": 4.0, "all methods": {"on_each_member's_sign": {"agree": 4, "disagree": 0}, "on_each_pair's_order": {"agree": 5, "disagree": 1}}, "PBE0-D3(BJ) against ωB97M-V": {"on_each_member's_sign": {"agree": 4, "disagree": 0}, "on_each_pair's_order": {"agree": 6, "disagree": 0}, "mean_difference": -10.2, "mean_absolute_difference_as_percent_of_the_mean_size": 4.1, "mean_absolute_difference_in_changes_between_members_as_percent_of_their_mean_size": 50.5}, "r²SCAN-D4 against ωB97M-V": {"on_each_member's_sign": {"agree": 4, "disagree": 0}, "on_each_pair's_order": {"agree": 5, "disagree": 1}, "mean_difference": -18.2, "mean_absolute_difference_as_percent_of_the_mean_size": 7.3, "mean_absolute_difference_in_changes_between_members_as_percent_of_their_mean_size": 89.9}, "ωB97M(2) against ωB97M-V": {"on_each_member's_sign": {"agree": 4, "disagree": 0}, "on_each_pair's_order": {"agree": 5, "disagree": 0, "too_close_to_tell": 1}, "mean_difference": 1.52, "mean_absolute_difference_as_percent_of_the_mean_size": 0.9, "mean_absolute_difference_in_changes_between_members_as_percent_of_their_mean_size": 17.0}, "CCSD(T) against ωB97M-V": {"on_each_member's_sign": {"agree": 4, "disagree": 0}, "on_each_pair's_order": {"agree": 6, "disagree": 0}, "mean_difference": 0.225, "mean_absolute_difference_as_percent_of_the_mean_size": 1.2, "mean_absolute_difference_in_changes_between_members_as_percent_of_their_mean_size": 26.6}}}]}